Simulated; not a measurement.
{"material": "Cm ScAl₃N₄(010) on P4/mmm TiAl(101)", "what": "A dielectric film's permittivity, and the inverse capacitance of its ideal interface, calculated in r²SCAN+rVV10", "check_against_measurements": "The interface capacitance from this method failed its check against measurements, so it is only an ideal, abrupt interface's and shouldn't be taken for a real device's. On six measured capacitors it did worse than guessing, being about 60 m²/F too low for two of amorphous Al₂O₃, for which sapphire stood in, and from 7 too low to 9 too high for the others. The permittivities were far better than guessing, but also missed the bars that were set beforehand: the static one through a few crystals with soft modes, and the electronic one narrowly.", "cell": {"method": "Both lattices are from r²SCAN+rVV10 in VASP, and the electrode is strained to fit the film. This is the pair's smallest fit, whose faces needn't be those that would grow. The learned potential PET-MAD, with D3's dispersion, relaxed 32 placings and chose the endings and how the two lie. r²SCAN+rVV10 in our DFT code then relaxed the stack to 0.01 eV/Å, within any symmetry that it nearly had, and with the electrode's last 3 Å held where that potential left it. The DFT runs have no spin. It wasn't searched for unstable modes, and nothing tests whether the two would react.", "film": {"bulk_lattice_lengths_A": [11.554, 3.202, 5.592], "atoms": 112, "thickness_between_outer_atoms_A": 21.2, "plane_at_the_interface_before_relaxing": "1 Sc and 3 Al and 4 N"}, "electrode": {"bulk_lattice_lengths_A": [2.806, 2.806, 4.061], "atoms": 40, "thickness_between_outer_atoms_A": 9.7, "plane_at_the_interface_before_relaxing": "4 Ti and 4 Al", "strain_in_the_plane": "+2.4% and −0.4%"}, "shortest_distance_across": "1.91 Å, from the electrode's Ti to the film's N"}, "warnings": ["The film is one ordered cell that stands in for an alloy, and its face is named on that cell's axes."], "definitions": "The permittivity is along the film's normal. For a film of thickness t, 1/C per area is t/(ε ε₀) plus this one interface's inverse capacitance, and a capacitor's other interface adds its own. t counts from where the film would begin if all its atoms had the density of its middle, and each Å by which that plane is moved into the film adds 11.29/ε m²/F. A negative value only means that the film acts thinner than t. The added oxide thickness is the same quantity in Å of SiO₂. The electrode's imperfect screening is included. A small part of that, the Fermi level's rise within its bands, was worked out from its levels outside the program. Here t counts from 1.03 Å above the electrode's highest atom. Our DFT code's own output counts t from the input's dielectric_boundary, midway between the two sides, and lacks that small part, so it prints another value.", "with_relaxed_ions": {"method": "r²SCAN+rVV10, on 5×3 k-points with 0.15 eV of Gaussian smearing. A charged sheet over the film draws in 3×10¹² electrons per cm², and the values come from a straight line through the potential's change in the film. The ions relax in its field, at 0 K, with the film free along its normal and in shear but clamped in its plane. Constant forces cancel those that the first relaxation left.", "program": "Our DFT code (PAW, 500 eV)", "known_error": "The permittivity was a median of 4% from measurements at room temperature, on 39 crystals, but four of the five measured above 30 came out 18 to 110% too high. The inverse capacitance failed its check, and in trials on about 40 stacks a thicker film, a tighter relaxation or an electrode's finer k-mesh moved it by up to 0.8 m²/F, but for one that then fell into another structure.", "errors_from_the_lines_bend_and_any_leak_alone": {"permittivity": 0.02, "inverse_capacitance_m2_per_F": 0.03}, "static_permittivity": 9.18, "inverse_interface_capacitance_m2_per_F": -0.6, "added_oxide_thickness_A": -0.2}, "with_frozen_ions": {"method": "r²SCAN+rVV10, on 5×3 k-points with 0.15 eV of Gaussian smearing. A charged sheet over the film draws in 3×10¹² electrons per cm², and the values come from a straight line through the potential's change in the film. The ions are frozen.", "program": "Our DFT code (PAW, 500 eV)", "known_error": "The permittivity was 5% too high on average, against 36 measured crystals. This inverse capacitance wasn't compared with measurements. A k-mesh twice as fine moved it by up to 0.3 m²/F on ten electrodes. VASP repeated it within 0.5 on five of the six stacks that had a value in both codes.", "errors_from_the_lines_bend_and_any_leak_alone": {"permittivity": 0.009, "inverse_capacitance_m2_per_F": 0.05}, "electronic_permittivity": 4.81, "inverse_interface_capacitance_m2_per_F": -0.8, "added_oxide_thickness_A": -0.3}, "bulk_crystal": {"method": "The dielectric response of the film's bulk crystal in r²SCAN+rVV10, along the film's normal, at 0 K and in a fixed cell", "program": "our DFT code", "known_error": "Against measurements, the electronic value was 5% too high on average (41 crystals). The static one was a median of 5% off (43), but up to 60% too high where a mode is soft, and over three times too high in rutile.", "pressure_at_this_lattice_GPa": -0.2, "static_permittivity": 9.08, "electronic_permittivity": 4.82}, "structure": {"about": "As relaxed above. The first 112 atoms are the film's.", "cell_in_the_plane_A": [[5.592, 0.0], [0.0, 10.111]], "symbols": "Sc Al Al Al N N N N Sc Al Al Al N N N N Sc Al Al Al N N N N Sc Al Al Al N N N N Sc Al Al Al N N N N Sc Al Al Al N N N N Sc Al Al Al N N N N Sc Al Al Al N N N N Sc Al Al Al N N N N Sc Al Al Al N N N N Sc Al Al Al N N N N Sc Al Al Al N N N N Sc Al Al Al N N N N Sc Al Al Al N N N N Ti Al Ti Al Ti Al Ti Al Ti Al Ti Al Ti Al Ti Al Ti Al Ti Al Ti Al Ti Al Ti Al Ti Al Ti Al Ti Al Ti Al Ti Al Ti Al Ti Al", "positions_A": "2.74 5.01 38.56; 4.52 2.73 37.95; 3.05 0.13 38.11; 4.45 7.67 38.05; 4.66 4.49 38.23; 2.90 1.94 38.18; 4.59 9.41 38.49; 2.83 6.93 38.15; 0.07 10.07 36.89; 1.91 7.62 36.71; 5.62 5.12 36.77; 1.87 2.56 36.73; 2.04 9.53 36.73; 0.05 7.07 36.71; 1.76 4.42 36.88; 0.05 2.04 36.66; 2.84 5.06 35.26; 4.75 2.63 35.06; 2.89 0.07 35.13; 4.68 7.62 35.10; 4.84 4.54 35.12; 2.88 2.04 35.11; 4.62 9.50 35.22; 2.83 7.13 35.09; 0.06 10.12 33.59; 1.96 7.70 33.51; 0.10 5.14 33.54; 1.92 2.59 33.53; 2.06 9.60 33.53; 0.09 7.10 33.53; 1.83 4.46 33.60; 0.07 2.09 33.50; 2.87 5.08 31.97; 4.77 2.66 31.92; 2.90 0.09 31.94; 4.72 7.64 31.93; 4.86 4.56 31.93; 2.90 2.06 31.93; 4.63 9.51 31.96; 2.86 7.16 31.92; 0.07 10.14 30.35; 1.97 7.72 30.33; 0.11 5.15 30.34; 1.93 2.59 30.33; 2.07 9.62 30.34; 0.11 7.11 30.34; 1.84 4.46 30.35; 0.07 2.11 30.32; 2.87 5.09 28.74; 4.78 2.66 28.73; 2.90 0.10 28.74; 4.73 7.64 28.74; 4.87 4.57 28.74; 2.91 2.06 28.73; 4.63 9.52 28.75; 2.87 7.17 28.74; 0.08 10.15 27.14; 1.98 7.72 27.14; 0.11 5.15 27.14; 1.93 2.59 27.13; 2.07 9.62 27.14; 0.11 7.11 27.14; 1.84 4.46 27.13; 0.08 2.11 27.13; 2.87 5.09 25.52; 4.78 2.66 25.53; 2.90 0.10 25.54; 4.73 7.64 25.55; 4.87 4.57 25.53; 2.90 2.06 25.53; 4.63 9.52 25.54; 2.87 7.17 25.55; 0.07 10.14 23.93; 1.98 7.71 23.96; 0.11 5.15 23.93; 1.93 2.59 23.93; 2.06 9.62 23.95; 0.11 7.11 23.95; 1.84 4.46 23.91; 0.07 2.11 23.94; 2.87 5.08 22.28; 4.77 2.65 22.34; 2.89 0.09 22.35; 4.72 7.64 22.36; 4.87 4.56 22.33; 2.89 2.06 22.33; 4.62 9.51 22.33; 2.87 7.15 22.38; 5.62 0.03 20.70; 1.97 7.69 20.80; 0.11 5.13 20.73; 1.91 2.59 20.74; 2.02 9.60 20.78; 0.11 7.09 20.78; 1.85 4.46 20.64; 0.06 2.10 20.74; 2.86 5.05 18.98; 4.76 2.61 19.11; 2.80 0.07 19.17; 4.73 7.62 19.20; 4.84 4.51 19.14; 2.90 2.02 19.15; 4.51 9.47 19.15; 2.90 7.11 19.24; 5.38 10.05 17.44; 1.96 7.73 17.76; 0.07 5.19 17.60; 1.87 2.48 17.62; 1.86 9.60 17.63; 0.21 7.07 17.74; 1.76 4.36 17.39; 0.09 1.97 17.60; 4.42 3.18 6.12; 0.22 0.67 6.00; 4.42 9.84 8.38; 0.23 2.26 8.36; 4.42 1.35 10.63; 0.23 3.86 10.68; 4.43 2.86 13.00; 0.31 0.43 12.87; 4.61 9.55 14.84; 0.16 1.96 15.52; 4.42 8.23 6.12; 0.23 5.72 6.00; 4.42 4.78 8.38; 0.23 7.31 8.36; 4.42 6.39 10.65; 0.22 8.90 10.67; 4.36 7.87 12.95; 0.25 5.44 12.98; 4.46 4.54 15.10; 0.13 7.14 15.70; 1.62 3.18 6.12; 3.02 0.67 6.00; 1.62 9.84 8.38; 3.02 2.26 8.36; 1.63 1.33 10.67; 3.03 3.85 10.68; 1.61 2.94 12.97; 3.00 0.39 12.93; 1.95 9.55 15.63; 3.07 1.93 15.21; 1.62 8.23 6.12; 3.02 5.72 6.00; 1.62 4.78 8.38; 3.02 7.31 8.36; 1.62 6.37 10.72; 3.00 8.90 10.68; 1.54 8.00 13.07; 2.99 5.43 12.99; 1.71 4.45 15.49; 3.04 7.03 15.30"}, "run_times": ["structure search with the learned potential PET-MAD and D3 (152 atoms): 376 s on 16 vCPUs (AMD EPYC).", "r²SCAN+rVV10 relaxation of the stack in our DFT code (152 atoms): 238 s on 32 vCPUs (AMD EPYC).", "r²SCAN+rVV10 gating of the stack with frozen ions in our DFT code (152 atoms): 664 s on 16 vCPUs (AMD EPYC).", "r²SCAN+rVV10 gating of the stack with relaxed ions in our DFT code (152 atoms): 1,822 s on 32 vCPUs (AMD EPYC).", "r²SCAN+rVV10 dielectric response of the bulk crystal in our DFT code (8 atoms): 58 s on 16 vCPUs (AMD EPYC)."]}